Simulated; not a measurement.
{"series": "Capture at the (+3/+2) level of a vacancy on an anion's site, in several hosts", "what_changes": "the host", "about": "These values are gathered from the members' own records, and the series may have further members that aren't given here. A pair of members is compared in the methods that have both. The methods disagree on it if two put it in opposite orders, each by more than any stated margin, and it's otherwise too close to tell if one is within that margin. Signs are counted likewise. A percentage is null where the mean size is within the margin. Agreement between methods doesn't show that they're right.", "quantities": [{"quantity": "the level above the valence band, in eV", "methods_and_checks": ["DFT, in supercells of 120 to 224 sites, with the screened hybrid HSE06, r²SCAN with 1/ε∞ of exact exchange (DD-r²SCAN), the middle-range hybrid HISS and plain r²SCAN. Each has its own band edges and its own curves, along the line between the two charges' minima. A small v is a vacancy. HSE06's levels passed their lab check, missing 55 measured ones, mostly in Si, Ge and GaN, by 0.13 eV on average (10% of the gap), while HISS's and r²SCAN's failed it. HSE06's differences within a host missed by 0.14 eV, nearly their own mean size, its only three in oxides were about 0.4 eV too shallow, and no gate oxide or silicon nitride was checked."], "members": [{"member": "v_As in zinc-blende GaAs", "note": "+2 is never the stable charge. Its own record has further notes. It's outside the gap in r²SCAN.", "HSE06": 0.23, "HISS": 0.43}, {"member": "v_P in zinc-blende InP", "note": "+2 is never the stable charge.", "HSE06": 0.46, "DD-r²SCAN": 0.42, "HISS": 0.65, "r²SCAN": 0.12}, {"member": "v_As in zinc-blende AlAs", "note": "+2 is never the stable charge. Its own record has further notes.", "HSE06": 0.46, "DD-r²SCAN": 0.48, "HISS": 0.67, "r²SCAN": 0.13}, {"member": "v_P in zinc-blende GaP", "note": "+2 is never the stable charge. Its own record has further notes. It's outside the gap in r²SCAN.", "HSE06": 0.26, "DD-r²SCAN": 0.24, "HISS": 0.47, "r²SCAN": -0.06}, {"member": "v_N in wurtzite GaN", "note": "+2 is never the stable charge. It's outside the gap in r²SCAN.", "HSE06": 0.49, "DD-r²SCAN": 0.7, "HISS": 0.93, "r²SCAN": -0.1}, {"member": "v_N in wurtzite AlN", "HSE06": 0.83, "DD-r²SCAN": 1.29, "HISS": 1.33}, {"member": "v_N in β-Si₃N₄", "note": "It lies on site 1 of N's 2 kinds (3 Si at a mean 1.73 Å in the crystal). +2 is never the stable charge.", "HSE06": 1.07, "DD-r²SCAN": 1.57, "HISS": 1.63, "r²SCAN": 0.3}, {"member": "v_N in cubic BN", "note": "It's outside the gap in r²SCAN.", "HSE06": 0.49}, {"member": "v_N in orthorhombic Si₂N₂O", "note": "+2 is never the stable charge. Its own record has further notes. The search for starts, in HSE06 or r²SCAN, met a state well under its own lowest v_N(+3), at this charge or another, in which the host had rearranged further or another defect had formed. That state wasn't taken as a start."}]}, {"quantity": "the mean of the two charges' relaxation energies, in eV", "methods_and_checks": ["DFT, in supercells of 120 to 224 sites, with the screened hybrid HSE06, r²SCAN with 1/ε∞ of exact exchange (DD-r²SCAN), the middle-range hybrid HISS and plain r²SCAN. Each has its own band edges and its own curves, along the line between the two charges' minima. A small v is a vacancy. These missed their lab check: 20 in HSE06, mostly in GaN, were too large by 0.17 eV on average (53% of their mean), as an offset and not a factor, though changes within a host were good to 28%."], "members": [{"member": "v_As in zinc-blende GaAs", "note": "+2 is never the stable charge. Its own record has further notes."}, {"member": "v_P in zinc-blende InP", "note": "+2 is never the stable charge.", "HSE06": 0.5, "DD-r²SCAN": 0.49, "HISS": 0.49, "r²SCAN": 0.47}, {"member": "v_As in zinc-blende AlAs", "note": "+2 is never the stable charge. Its own record has further notes.", "HSE06": 0.52, "DD-r²SCAN": 0.53, "HISS": 0.53, "r²SCAN": 0.5}, {"member": "v_P in zinc-blende GaP", "note": "+2 is never the stable charge. Its own record has further notes.", "HSE06": 0.42, "DD-r²SCAN": 0.4, "HISS": 0.4}, {"member": "v_N in wurtzite GaN", "note": "+2 is never the stable charge.", "HSE06": 0.9, "DD-r²SCAN": 0.91, "HISS": 0.96, "r²SCAN": 0.8}, {"member": "v_N in wurtzite AlN", "HSE06": 1.17, "DD-r²SCAN": 1.22, "HISS": 1.27, "r²SCAN": 1.1}, {"member": "v_N in β-Si₃N₄", "note": "It lies on site 1 of N's 2 kinds (3 Si at a mean 1.73 Å in the crystal). +2 is never the stable charge.", "HSE06": 1.91, "DD-r²SCAN": 1.9, "HISS": 1.96, "r²SCAN": 1.78}, {"member": "v_N in cubic BN", "HSE06": 0.92, "DD-r²SCAN": 0.96, "HISS": 0.99, "r²SCAN": 0.86}, {"member": "v_N in orthorhombic Si₂N₂O", "note": "+2 is never the stable charge. Its own record has further notes. r²SCAN's rests on an extended curve.", "HSE06": 2.48, "DD-r²SCAN": 2.55, "HISS": 2.58, "r²SCAN": 2.29}]}, {"quantity": "the classical barrier to capturing an electron, in eV, where the level is in the gap and the curves give one under 2.5", "methods_and_checks": ["DFT, in supercells of 120 to 224 sites, with the screened hybrid HSE06, r²SCAN with 1/ε∞ of exact exchange (DD-r²SCAN), the middle-range hybrid HISS and plain r²SCAN. Each has its own band edges and its own curves, along the line between the two charges' minima. A small v is a vacancy. These missed their lab check: half of 16 in HSE06 were 0.12 to 2.3 eV where the measured activation energy is under 0.09, so a high one doesn't show that the real capture is slow."], "members": [{"member": "v_As in zinc-blende GaAs", "note": "+2 is never the stable charge. Its own record has further notes. HSE06's is not found, as the level stops moving."}, {"member": "v_P in zinc-blende InP", "note": "+2 is never the stable charge. HSE06's rests on an extended curve."}, {"member": "v_As in zinc-blende AlAs", "note": "+2 is never the stable charge. Its own record has further notes. HSE06's is not found, as the level stops moving."}, {"member": "v_P in zinc-blende GaP", "note": "+2 is never the stable charge. Its own record has further notes. HSE06's is not found, as the level stops moving."}, {"member": "v_N in wurtzite GaN", "note": "+2 is never the stable charge. HSE06's, DD-r²SCAN's and HISS's rest on an extended curve."}, {"member": "v_N in wurtzite AlN", "note": "HSE06's is over 2.5."}, {"member": "v_N in β-Si₃N₄", "note": "It lies on site 1 of N's 2 kinds (3 Si at a mean 1.73 Å in the crystal). +2 is never the stable charge. HSE06's, DD-r²SCAN's, HISS's and r²SCAN's rest on an extended curve."}, {"member": "v_N in cubic BN", "note": "HSE06's is over 2.5."}, {"member": "v_N in orthorhombic Si₂N₂O", "note": "+2 is never the stable charge. Its own record has further notes. HSE06's is not found, as too few points count."}]}, {"quantity": "the classical barrier to capturing a hole, in eV, where the level is in the gap and the curves give one under 2.5", "methods_and_checks": ["DFT, in supercells of 120 to 224 sites, with the screened hybrid HSE06, r²SCAN with 1/ε∞ of exact exchange (DD-r²SCAN), the middle-range hybrid HISS and plain r²SCAN. Each has its own band edges and its own curves, along the line between the two charges' minima. A small v is a vacancy. These missed their lab check: half of 16 in HSE06 were 0.12 to 2.3 eV where the measured activation energy is under 0.09, so a high one doesn't show that the real capture is slow."], "members": [{"member": "v_As in zinc-blende GaAs", "note": "+2 is never the stable charge. Its own record has further notes.", "HSE06": 0.02, "DD-r²SCAN": 0.03, "HISS": 0.0}, {"member": "v_P in zinc-blende InP", "note": "+2 is never the stable charge.", "HSE06": 0.0, "DD-r²SCAN": 0.01, "HISS": 0.01, "r²SCAN": 0.07}, {"member": "v_As in zinc-blende AlAs", "note": "+2 is never the stable charge. Its own record has further notes.", "HSE06": 0.01, "DD-r²SCAN": 0.01, "HISS": 0.0, "r²SCAN": 0.08}, {"member": "v_P in zinc-blende GaP", "note": "+2 is never the stable charge. Its own record has further notes.", "HSE06": 0.02, "DD-r²SCAN": 0.02, "HISS": 0.0}, {"member": "v_N in wurtzite GaN", "note": "+2 is never the stable charge.", "DD-r²SCAN": 0.01, "HISS": 0.0}, {"member": "v_N in wurtzite AlN", "HSE06": 0.02, "DD-r²SCAN": 0.0, "HISS": 0.0}, {"member": "v_N in β-Si₃N₄", "note": "It lies on site 1 of N's 2 kinds (3 Si at a mean 1.73 Å in the crystal). +2 is never the stable charge.", "HSE06": 0.09, "DD-r²SCAN": 0.01, "HISS": 0.01}, {"member": "v_N in cubic BN", "HSE06": 0.05, "DD-r²SCAN": 0.0, "HISS": 0.0}, {"member": "v_N in orthorhombic Si₂N₂O", "note": "+2 is never the stable charge. Its own record has further notes. ", "DD-r²SCAN": 0.07}]}]}